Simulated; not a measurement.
{"reaction": "YCl3(thf) → YCl3 + THF", "what": "Loss of thf from trichloro(tetrahydrofuran)yttrium as a neutral molecule, in the gas", "ligands": {"thf": "tetrahydrofuran"}, "about": "Each species is calculated as one uncharged molecule in vacuum, in its lowest form found, whatever its form in a real solid, liquid or vapour. Molecules are chosen to fill series, and some have never been made.", "series": ["Loss of thf from MCl3(thf) as a neutral molecule, in the gas", "Loss of L from YCl3L as a neutral molecule, in the gas"], "method": {"program": "The DFT code, in Gaussian basis sets, with all electrons and scalar relativity (X2C).", "structures": "Shapes, conformers and spins were searched with the learned potential OrbMol-v2. The lowest few of each spin were then relaxed in PBE0-D3(BJ), which also gave the harmonic vibrations. That used x2c-TZVPPall on C and H, and the energies' basis on other atoms.", "energies": "Single points on those structures, each with a search for lower electronic states, in x2c-TZVPPall (quadruple zeta from K on) with added diffuse functions, and with no counterpoise correction. Open shells are unrestricted, and so is a singlet where that lowers it. Each species has the spin that is lowest in ωB97M-V, which is the main method. ωB97M(2) is a double hybrid.", "CCSD(T)": "On restricted Hartree–Fock orbitals, in x2c-TZVPPall, plus MP2's change on going to x2c-QZVPPall with added diffuse functions. Hf to Hg instead have cc-pwCVTZ-PP and cc-pwCVQZ-PP, with core potentials. The valence is correlated, with any shells just under it, and the rest is frozen. It isn't extrapolated to a complete basis.", "thermal_terms": "An ideal gas at 1 bar, of rigid rotors with PBE0-D3(BJ)'s unscaled harmonic vibrations. The entropy of modes under about 100 cm⁻¹ is damped by Grimme's formula. Only one conformer counts, so entropies and free energies of floppy molecules are rough. All the methods share these terms, and the spin–orbit shift.", "charges_and_bond_orders": "Intrinsic charges and spin populations come from the DFT code's own form of intrinsic atomic orbitals, and bond orders are Wiberg–Mayer indices in similar orbitals.", "spin_orbit_coupling": "Its shift is that of self-consistent two-component PBE0, in a triple-zeta basis with spin–orbit core potentials on heavy atoms. A light degenerate radical has its first-order lowering instead, and a free F, Cl or Br atom has its hydride's shift plus that lowering (an atom's from the DFT code's built-in PBE atom)."}, "check_against_measurements": "This reaction counts as unchecked, as the check had too few cases like it. On 25 measured binding enthalpies of neutral ligands (mostly CO on transition metals, and amines and ethers on group 13), ωB97M-V is off by a mean of 13 kJ/mol (12%), and misses the marks that were set beforehand.", "check_of_the_search": "Of 139 random reactions that were searched again, with 2.5 times the effort and other random starts, 0 of 263 species and 2 of 32 saddles came out over 4 kJ/mol lower. The largest fall in a barrier was 41 kJ/mol (13%). The reaction enthalpies moved by a mean of 0.1 kJ/mol (0.04%). That leaves out 1 whose repeat hadn't ended.", "products_less_reactants": {"enthalpy_at_298_K_kJ_per_mol": {"ωB97M-V": 151.7, "PBE0-D3(BJ)": 146.4, "r²SCAN-D4": 147.5, "ωB97M(2)": 154.5, "CCSD(T)": 156.7}, "agreement": "The 5 values agree on its sign. They span 10 kJ/mol, or 7% of ωB97M-V's.", "its_parts_kJ_per_mol": {"ωB97M-V electronic energy": 158.9, "spin–orbit shift": 0.0, "PBE0-D3(BJ) zero-point energy": -5.4, "heating to 298 K": -1.8}, "PBE0-D3(BJ)_entropy_at_298_K_J_per_mol_K": 151, "ωB97M-V_Gibbs_energy_at_1_bar_kJ_per_mol": {"298 K": 107, "500 K": 74, "700 K": 42}, "D3(BJ)_dispersion's_part_of_PBE0's_value_kJ_per_mol": 16.0}, "the_broken_bond_in_PBE0-D3(BJ)": {"ligand": "thf", "distances_Å": {"Y–O": 2.267}, "bond_order": 0.4, "relaxed_force_constant_N_per_m": 115, "ligand's_intrinsic_charge_e": 0.21, "ligand's_Bader_charge_e": 0.08, "electronic_energy_to_part_the_unrelaxed_fragments_kJ_per_mol": 162, "their_relaxation_afterwards_kJ_per_mol": {"the rest": -4, "the ligand": -5}}, "ceilings_on_the_rate": {"method": "A rough ceiling, as no path was searched: the equilibrium constant, times the rate at which the two products would rejoin if every collision of hard spheres 5 Å across did so, and at most kT/h. A barrier to rejoining, a change of spin or the need to line up makes the real rate lower, perhaps by powers of ten. It's the forward rate alone, in the high-pressure limit, so a small molecule at a reactor's pressure can be far slower, and a surface far faster. The rates aren't checked against measurements, and an error of 10 kJ/mol changes one 8-fold at 300 °C. The methods share their entropies, whose error can be tenfold too, and isn't in the spread.", "200 °C": {"log10_of_the_rate_per_s": {"ωB97M-V": 1.1, "PBE0-D3(BJ)": 1.7, "r²SCAN-D4": 1.5, "ωB97M(2)": 0.8, "CCSD(T)": 0.5}, "spread_across_methods_in_powers_of_ten": 1.1, "in_ωB97M-V": {"set_by": "the products' parting", "ΔH_kJ_per_mol": 149, "log10_of_the_prefactor_of_exp(−ΔH/RT)_per_s": 17.5}}, "300 °C": {"log10_of_the_rate_per_s": {"ωB97M-V": 4.0, "PBE0-D3(BJ)": 4.5, "r²SCAN-D4": 4.4, "ωB97M(2)": 3.8, "CCSD(T)": 3.6}, "spread_across_methods_in_powers_of_ten": 0.9, "in_ωB97M-V": {"set_by": "the products' parting", "ΔH_kJ_per_mol": 147, "log10_of_the_prefactor_of_exp(−ΔH/RT)_per_s": 17.4}}, "400 °C": {"log10_of_the_rate_per_s": {"ωB97M-V": 6.1, "PBE0-D3(BJ)": 6.5, "r²SCAN-D4": 6.4, "ωB97M(2)": 5.9, "CCSD(T)": 5.7}, "spread_across_methods_in_powers_of_ten": 0.8, "in_ωB97M-V": {"set_by": "the products' parting", "ΔH_kJ_per_mol": 146, "log10_of_the_prefactor_of_exp(−ΔH/RT)_per_s": 17.4}}}, "species": [{"species": "YCl3(thf)", "name": "trichloro(tetrahydrofuran)yttrium", "formula": "C4H8Cl3OY", "spin": "singlet", "starts_relaxed": {"by the learned potential": 32, "by DFT, until clearly higher": 3}, "in_PBE0-D3(BJ)": {"bonds_to_the_centre": [{"ligand": "Cl", "count": 3, "distances_Å": {"Y–Cl": 2.465}, "bond_order": 0.87, "relaxed_force_constant_N_per_m": 169, "ligand's_intrinsic_charge_e": -0.48}, {"ligand": "thf", "count": 1, "distances_Å": {"Y–O": 2.267}, "bond_order": 0.4, "relaxed_force_constant_N_per_m": 115, "ligand's_intrinsic_charge_e": 0.21}], "angles_degrees": {"Cl–Y–Cl": [116, 119, 120], "Cl–Y–O": [97, 99]}, "centre's_charge_e": {"intrinsic": 1.22, "Bader": 2.16}, "dipole_moment_D": 7.45, "highest_filled_level_eV": -8.39, "orbital_gap_eV": 7.58, "zero_point_energy_kJ_per_mol": 320.4, "entropy_at_298_K_J_per_mol_K": 487, "strongest_harmonic_infrared_bands_[cm⁻¹,km/mol]": [[217, 26], [361, 238], [900, 131], [1054, 77], [3076, 33]], "atoms_Å": "Y 0.000 0.000 0.000; Cl -1.064 0.102 -2.222; Cl 1.242 -2.025 0.645; Cl -0.933 1.324 1.853; C 3.174 2.947 -1.418; C 3.809 2.462 -0.120; C 2.639 1.832 0.605; O 1.759 1.356 -0.452; C 2.223 1.820 -1.747; H 2.623 3.875 -1.256; H 3.899 3.112 -2.214; H 4.578 1.716 -0.326; H 4.259 3.264 0.464; H 2.909 0.977 1.224; H 2.072 2.549 1.200; H 1.348 2.108 -2.325; H 2.727 0.988 -2.242"}}, {"species": "YCl3", "name": "yttrium trichloride", "formula": "Cl3Y", "spin": "singlet", "starts_relaxed": {"by the learned potential": 16, "by DFT, until clearly higher": 3}, "in_PBE0-D3(BJ)": {"bonds_to_the_centre": [{"ligand": "Cl", "count": 3, "distances_Å": {"Y–Cl": 2.431}, "bond_order": 0.94, "relaxed_force_constant_N_per_m": 194, "ligand's_intrinsic_charge_e": -0.43}], "angles_degrees": {"Cl–Y–Cl": [120]}, "centre's_charge_e": {"intrinsic": 1.31, "Bader": 2.16}, "dipole_moment_D": 0.02, "highest_filled_level_eV": -9.13, "orbital_gap_eV": 6.29, "zero_point_energy_kJ_per_mol": 7.8, "entropy_at_298_K_J_per_mol_K": 340, "strongest_harmonic_infrared_bands_[cm⁻¹,km/mol]": [[384, 279]], "atoms_Å": "Y 0.000 0.000 0.000; Cl -0.500 -0.157 -2.374; Cl 1.723 1.524 0.785; Cl -1.231 -1.362 1.593"}}, {"species": "THF", "name": "tetrahydrofuran", "formula": "C4H8O", "smiles": "C1CCOC1", "spin": "singlet"}], "run_times": ["search over shapes, conformers and spins, with the learned potential OrbMol-v2, 3 runs (4 to 17 atoms): 13 to 104 s each on 4 vCPUs (AMD EPYC).", "PBE0-D3(BJ) relaxations and vibrations, in the DFT code (17 atoms): 437 s on 8 vCPUs (AMD EPYC).", "single points in four functionals, with PBE0's charges and bond orders, in the DFT code (17 atoms): 174 s on 8 vCPUs (AMD EPYC).", "PBE0-D3(BJ) relaxations and vibrations, in the DFT code, 2 runs (4 to 13 atoms): 22 to 115 s each on 4 vCPUs (AMD EPYC).", "single points in four functionals, with PBE0's charges and bond orders, in the DFT code, 2 runs (4 to 13 atoms): 26 to 46 s each on 4 vCPUs (AMD EPYC).", "PBE0 single points without and with spin–orbit coupling, in the DFT code (17 atoms): 25 s on 8 vCPUs (AMD EPYC).", "CCSD(T) in a triple-zeta basis, and MP2 in a quadruple-zeta one, in the DFT code (17 atoms): 401 s on 32 vCPUs (AMD EPYC).", "PBE0 single points without and with spin–orbit coupling, in the DFT code, 2 runs (4 to 13 atoms): 4 to 5 s each on 4 vCPUs (AMD EPYC).", "CCSD(T) in a triple-zeta basis, and MP2 in a quadruple-zeta one, in the DFT code (4 atoms): 13 s on 8 vCPUs (AMD EPYC).", "CCSD(T) in a triple-zeta basis, and MP2 in a quadruple-zeta one, in the DFT code (13 atoms): 18 s on 16 vCPUs (AMD EPYC).", "PBE0-D3(BJ) single points of the two unrelaxed fragments, in the DFT code (4 atoms): 11 s on 8 vCPUs (AMD EPYC)."]}